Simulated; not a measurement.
{"formula": "Rb3Ca2PaO6", "space_group": "C2/m", "property": "spin–orbit splittings at the band edges", "method": {"name": "r²SCAN with spin–orbit coupling", "program": "dft", "known_error": "In our tests on 11 semiconductors with no atom heavier than tellurium, r²SCAN's split-off energies were typically 5% under the measured ones (in Carrier and Wei, arXiv:cond-mat/0403409), while its gaps are usually too narrow, and its spin splittings have had only one test against measurement (Sakano et al., arXiv:1205.3005)."}, "notes": ["The bands, and so the gap, were made self-consistent with spin–orbit coupling, with no atom moved.", "The crystal has an inversion, which with time reversal keeps every level twofold, so no band's spins are split.", "Coordinates of k are in the reciprocal axes of the conventional cell.", "The remaining notes are on the crystal's structure and ground state.", "Few compounds of Pa have been made, so a missing competing phase is likelier than usual.", "Where empty 5f levels set the gap, that in r²SCAN can be far narrower than a hybrid functional's, and we haven't tested it against measurement.", "With spin–orbit coupling a gap in r²SCAN is usually too narrow, so it needn't be nearer the real one than the gap without."], "structure": {"cell": {"a": 6.106, "b": 10.573, "c": 6.795, "beta": 107.31}, "sites": [["Rb", "2a", 0, 0, 0], ["Rb", "4g", 0, 0.3267, 0], ["Ca", "4h", 0, 0.1664, 0.5], ["Pa", "2d", 0, 0.5, 0.5], ["O", "4i", 0.2529, 0, 0.6807], ["O", "8j", 0.2134, 0.3462, 0.6782]], "relaxed_in": "r²SCAN", "starting_structure": "a calculated one from the Alexandria database"}, "values": {"r²SCAN_gap_without_the_coupling_eV": 3.82, "r²SCAN_gap_with_the_coupling_eV": 3.55, "valence_top_at": "zone-boundary point k = (0, 1, 0)", "conduction_bottom_at": "zone-boundary point k = (0, 1, 0.5)", "valence_spin_splitting_meV": 0, "valence_spin_splitting_coefficient_α_eV_Å": 0, "conduction_spin_splitting_meV": 0, "conduction_spin_splitting_coefficient_α_eV_Å": 0}, "ground_state": {"method": "r²SCAN", "program": "dft", "energy_above_hull_meV_per_atom": 0, "magnetic_order": "none"}, "notes_on_the_results": {"notes": ["Without the coupling, neither edge is a threefold level that lies clear of the other bands, so no split-off energy is given."]}, "run_times": {"this_property": ["r²SCAN+SOC single point with band energies (12 atoms, 45 k-points, with a search for the band edges over many further k-points): 22 s on 16 vCPUs (Intel Xeon)."]}}